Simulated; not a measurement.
{"formula": "LiBiSe2", "space_group": "R-3m", "property": "electric field gradients and quadrupole couplings", "method": {"name": "r²SCAN", "program": "dft", "known_error": "In our tests on 74 crystals, 83 quadrupole couplings of various elements lay typically 10% from the measured ones, and within 25% four times in five, though small ones can be far off."}, "notes": ["The gradients are for atoms at rest. Vzz is the tensor's principal value of largest size. A coupling is the size of eQVzz/h, for the isotope's tabulated quadrupole moment Q (Stone, IAEA, INDC(NDS)-0833, 2021, and for Bi arXiv:2503.19488). The gradients are calculated with harder PAW data than usual, which can change the gradients at elements other than Bi by about a tenth.", "Spin–orbit coupling is left out, which can move the gradients at and beside Bi. In our tests it moved some heavy elements' by next to nothing, and Bi's in Bi₂Se₃ by over half.", "The remaining notes are on the crystal's structure and ground state.", "Without spin–orbit coupling, the gap in r²SCAN of a compound of Pb, Bi or Po can be far wider than the real one, as it is in PbTe and Bi₂Te₃.", "With spin–orbit coupling a gap in r²SCAN is usually too narrow, so it needn't be nearer the real one than the gap without."], "caution": "The crystal's structure or ground state is in some doubt; see the notes after the results.", "values": {"sites": {"Li": {"Vzz_1e21_V_per_m2": 0.013, "asymmetry": 0.0, "isotope": "7Li", "quadrupole_coupling_size_MHz": 0.012, "highest_NQR_line_MHz": 0.006}, "Bi": {"Vzz_1e21_V_per_m2": 3.3, "asymmetry": 0.0, "Vzz_axis": "along c", "isotope": "209Bi", "quadrupole_coupling_size_MHz": 33.7, "highest_NQR_line_MHz": 5.61}, "Se": {"Vzz_1e21_V_per_m2": 1.98, "asymmetry": 0.0}}}, "structure": {"cell": {"a": 4.119, "c": 19.864}, "sites": [["Li", "3a", 0, 0, 0], ["Bi", "3b", 0, 0, 0.5], ["Se", "6c", 0, 0, 0.2542]], "relaxed_in": "r²SCAN", "starting_structure": "a calculated one from the Alexandria database"}, "ground_state": {"method": "r²SCAN", "program": "dft", "energy_above_hull_meV_per_atom": 0, "magnetic_order": "none"}, "notes_on_the_results": {"notes": ["By Löwdin's projections, Bi's p orbital along the axis of Vzz holds 0.74 electrons, and the two across it 0.76 each on average. These counts move charge from anions to cations, so they compare only between sites with like neighbours, and to about 0.03 electron. In our tests an imbalance of under 0.2 electron followed the gradient poorly.", "The remaining notes are on the crystal's structure and ground state.", "Learned potentials relaxed some other structures of this formula and put them higher, and DFT didn't calculate them, so one may still be lower."]}, "run_times": {"this_property": ["r²SCAN single point with electric field gradients (4 atoms, 500 k-points, 800 eV cutoff): 15 s on 4 vCPUs (Intel Xeon).", "r²SCAN single point (4 atoms, 500 k-points): 9 s on 4 vCPUs (Intel Xeon).", "Together these used 96 vCPU-seconds."]}}